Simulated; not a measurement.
{"formula": "Ca8IrGa2", "space_group": "C2/m", "property": "relaxed structure and formation energy", "method": {"name": "r²SCAN", "program": "dft", "known_error": "On alloys and other crystals with few anions or none in our tests, it missed measured formation enthalpies by 0.05 eV per atom and volumes by 1.5% on average. Its competing phases and elements may have used any of our builds. Put on one zero, their energies agreed within 0.13 meV per atom in nine of ten, but about one magnetic run in fifty ended in another state."}, "notes": ["A learned potential took the relaxation's first steps, and DFT finished it. No distortion of lower symmetry was looked for, except any that an order of spins or orbitals brings, so the crystal may be unstable against one.", "The values with spin–orbit coupling rest on a further run, with no atom moved. All the others leave it out.", "The hull is built from a list of measured and predicted phases of these elements, in the same method. Most of those were relaxed by a learned potential and then loosely by DFT, which in a few left the potential's cell as it was.", "In our tests the cohesive energies of 22 transition metals missed by 0.4 eV per atom on average, and a compound carries its elements' errors in proportion.", "The states at the Fermi level are averaged over about 0.1 eV.", "A label such as Ca1 counts that element's sites, in the structure's order.", "The formation energy is relative to fcc Ca, fcc Ir and α-Ga.", "Our list of phases has no other structure of this formula, so none was compared."], "structure": {"cell": {"a": 18.282, "b": 5.236, "c": 7.078, "beta": 107.77}, "sites": [["Ca", "4i", 0.0937, 0, 0.4208], ["Ca", "4i", 0.1553, 0, 0.9548], ["Ca", "4i", 0.2911, 0, 0.6981], ["Ca", "4i", 0.4722, 0, 0.1981], ["Ir", "2a", 0, 0, 0], ["Ga", "4i", 0.3168, 0, 0.2911]], "relaxed_in": "r²SCAN", "before_relaxation": {"source": "a calculated one from the Alexandria database", "space_group": "C2/m", "cell": {"a": 18.36, "b": 5.275, "c": 7.093, "beta": 108.02}, "sites": [["Ca", "4i", 0.0933, 0, 0.422], ["Ca", "4i", 0.1552, 0, 0.9556], ["Ca", "4i", 0.2919, 0, 0.6979], ["Ca", "4i", 0.473, 0, 0.2], ["Ir", "2a", 0, 0, 0], ["Ga", "4i", 0.3176, 0, 0.2908]]}}, "values": {"formation_energy_eV_per_atom": -0.306, "energy_above_hull_meV_per_atom": 46, "cohesive_energy_eV_per_atom": 2.99, "band_gap_eV": 0.0, "states_at_fermi_level_per_eV_per_atom": 0.76, "unenhanced_sommerfeld_coefficient_mJ_per_K2_per_mol_of_atoms": 1.79, "density_g_per_cm3": 3.36, "volume_Å3_per_atom": 29.33, "magnetic_order": "none", "formation_energy_with_spin_orbit_eV_per_atom": -0.301, "band_gap_with_spin_orbit_eV": 0.0, "states_at_fermi_level_with_spin_orbit_per_eV_per_atom": 0.73, "dimensions_of_bonding": 3, "is_polar": false, "nearest_neighbours_Å": {"Ca–Ir": 2.95, "Ca–Ga": 3.06}, "neighbours": {"Ca1": "1 Ir at 2.95 Å, 2 Ga at 3.41 Å and 7 Ca at 3.48 to 3.80 Å", "Ca2": "1 Ir at 2.95 Å, 3 Ga (1 at 3.18 and 2 at 3.27 Å) and 7 Ca at 3.45 to 3.80 Å", "Ca3": "3 Ga (1 at 3.06 and 2 at 3.29 Å) and 8 Ca at 3.50 to 3.80 Å", "Ca4": "2 Ir at 3.08 Å, 1 Ga at 3.11 Å and 5 Ca (1 at 3.26, 2 at 3.45 and 2 at 3.48 Å)", "Ir": "8 Ca (4 at 2.95 and 4 at 3.08 Å) [cube]", "Ga": "9 Ca at 3.06 to 3.41 Å"}, "lowest_mixture_of_other_formulas": [{"formula": "Ca28Ga11", "space_group": "Imm2", "share_of_atoms": 0.637, "formation_energy_eV_per_atom": -0.362, "structure_is_from": "the Materials Project"}, {"formula": "Ca3Ir", "space_group": "Pnma", "share_of_atoms": 0.355, "formation_energy_eV_per_atom": -0.327, "structure_is_from": "Alexandria"}, {"formula": "Ca3Ir2Ga2", "space_group": "Pbcm", "share_of_atoms": 0.007, "formation_energy_eV_per_atom": -0.649, "structure_is_from": "Alexandria"}], "energy_above_that_mixture_meV_per_atom": 46}, "notes_on_the_results": {"notes": ["No moments survive from a start with parallel spins."]}, "run_times": {"relaxation_and_ground_state": ["The learned potential PET-MAD, first guess at the structure, which DFT may not use (11 atoms): 12 s on 4 vCPUs (AMD EPYC).", "r²SCAN single point, 2 runs (11 atoms): 14 s (135 k-points, light settings) and 37 s (36 k-points, spin-polarised) on 4 vCPUs (AMD EPYC).", "r²SCAN single point, 2 runs (11 atoms): 7 s (315 k-points) and 16 s (135 k-points, spin-polarised, light settings) on 16 vCPUs (AMD EPYC).", "r²SCAN relaxation (11 atoms, 144 k-points, 5 steps): 17 s on 16 vCPUs (AMD EPYC).", "r²SCAN single point with band energies (11 atoms, 144 k-points, bands at 233 k-points): 15 s on 16 vCPUs (AMD EPYC).", "r²SCAN single point with density of states (11 atoms, 72 k-points, 576-point k-mesh for the density of states): 13 s on 16 vCPUs (AMD EPYC).", "r²SCAN+SOC single point with density of states (11 atoms, 72 k-points, 576-point k-mesh for the density of states): 53 s on 16 vCPUs (AMD EPYC).", "Together these used 36 vCPU-minutes."]}}